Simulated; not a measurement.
{"formula": "AcH2Br", "space_group": "P-3m1", "property": "orbital make-up of the electronic states", "method": {"name": "r²SCAN+rVV10, with Löwdin's projections of the states", "program": "our DFT code", "known_error": "In our tests on 61 crystals, our DFT code and VASP agreed within 0.05 eV on a centre and 1 point on a share nine times in ten, but another choice of orbitals often changes a share by 10 to 60% of itself, and typically moves a centre by 0.1 eV, or by 0.3 for an early metal's d and 0.7 for a metal's p."}, "notes": ["Our DFT code projects the states on free atoms' orbitals, made orthogonal by Löwdin's method, and our own script averages over energy, so counts and shares are approximate.", "A shell's centre is the mean energy of the middle 80% of its filled states, over all its element's atoms, and its marks are the means around their 10% and 90% points. Its count includes its share of the bonds, so a formally empty shell has one too.", "Energies are from the valence-band top, and states are counted down to −12 eV, or −17 for Ac 6d and Br 4p. A shell may have gaps between its marks, so its centre is a mean and needn't be a level. Weight in a distant band can pull a mark far out, and the centre too.", "The shares of the highest filled and the lowest empty state are means over any states that are degenerate with them. Those within 0.3 eV can differ, since a flatter band nearby can outweigh that state.", "The rest of the states lies in shells that aren't named, such as most elements' outer s, or in no orbital, as between the atoms. Most metals' empty p shells aren't projected on, so their neighbours' counts and shares take in part of that weight.", "The d shell of Ac is wide enough to take in part of the neighbours' states, so its weight in the filled states can be too high.", "The f shell of Ac is empty in the free atom, so its count is mixed in from other states, and its weight in the filled states depends much on the projection.", "r²SCAN puts the empty f levels of Ac too low, so their share of the lowest empty states can be too high.", "These states are calculated without spin–orbit coupling, which would split Br 4p.", "The remaining notes are on the crystal's structure and ground state.", "The gap in r²SCAN+rVV10 is typically 20 to 30% too narrow, by our tests."], "values": {"filled_shells": {"Ac 6d": {"electrons_per_atom": 1.8, "centre_eV": null, "lower_mark_eV": null, "upper_mark_eV": -1.2}, "Ac 5f": {"electrons_per_atom": 0.4, "centre_eV": -1.58, "lower_mark_eV": -2.7, "upper_mark_eV": -0.8}, "H 1s": {"electrons_per_atom": 1.1, "centre_eV": -1.74, "lower_mark_eV": -3.4, "upper_mark_eV": -0.9}, "Br 4p": {"electrons_per_atom": 5.3, "centre_eV": -2.08, "lower_mark_eV": -3.0, "upper_mark_eV": -1.3}}, "shares_within_0.3_eV_of_the_valence_band_top_percent": {"H 1s": 64, "Ac 5f": 24, "Ac 6d": 7, "Br 4p": 3, "the rest": 2}, "shares_within_0.3_eV_of_the_conduction_band_bottom_percent": {"Ac 6d": 65, "Ac 5f": 21, "Br 4p": 9, "H 1s": 1, "the rest": 3}, "shares_of_the_highest_filled_state_percent": {"H 1s": 69, "Ac 5f": 28, "Ac 6d": 1, "the rest": 3}, "shares_of_the_lowest_empty_state_percent": {"Ac 6d": 65, "Ac 5f": 20, "Br 4p": 10, "H 1s": 1, "the rest": 4}}, "structure": {"cell": {"a": 4.219, "c": 10.735}, "sites": [["Ac", "2d", "1/3", "2/3", 0.1682], ["H", "2c", 0, 0, 0.1456], ["H", "2d", "1/3", "2/3", 0.9344], ["Br", "2d", "1/3", "2/3", 0.6432]], "relaxed_in": "r²SCAN+rVV10", "starting_structure": "a calculated one from the Alexandria database"}, "ground_state": {"method": "r²SCAN+rVV10", "program": "our DFT code", "energy_above_hull_meV_per_atom": 0, "magnetic_order": "none"}, "notes_on_the_results": {"notes": ["Part of Ac 6d lies far down, among the s bands, which pull its lower mark down to −8.9 eV, and can pull its centre too, which comes out at −2.21 eV, so neither is given as a value."]}, "run_times": {"this_property": ["Our DFT code, r²SCAN+rVV10 single point with density of states (8 atoms, 147 k-points, 1,350-point k-mesh for the density of states): 8 s on 16 vCPUs (AMD EPYC)."]}}